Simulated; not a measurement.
{"formula": "K2Se", "space_group": "Fm-3m", "property": "the gap and the moments in a hybrid functional", "method": {"name": "a hybrid functional, starting from the crystal as relaxed in r²SCAN+rVV10", "program": "dft", "settings": {"hybrid": "B3LYP"}, "run_in": "B3LYP", "as_run": ["The DFT code calculated the crystal as relaxed in r²SCAN+rVV10, with no atom moved, in B3LYP, which has 20% exact exchange at every range, with parameters fitted to molecules."], "in_general": "Bands and any moments are made self-consistent in the hybrid from the ground state's magnetic order, with atoms held and without spin–orbit coupling. The less a crystal screens, the more exact exchange it needs. In our tests against 125 nonmagnetic solids' measured gaps, HSE06 was mostly nearer where PBE0 gave under 5 eV, which averaged 0.5 too wide. PBE0 was nearer above. Beyond 6.5 eV both fell short. The DFT code gives the levels and the moments, and our own scripts find the band edges among them."}, "notes": ["The DFT code calculated the crystal as relaxed in r²SCAN+rVV10, with no atom moved, in B3LYP, which has 20% exact exchange at every range, with parameters fitted to molecules."], "values": {"band_gap_by_B3LYP_in_eV": 3.42}, "structure": {"cell": {"a": 7.628}, "sites": [["K", "8c", 0.25, 0.25, 0.25], ["Se", "4a", 0, 0, 0]], "relaxed_in": "r²SCAN+rVV10", "starting_structure": "a measured one from the Crystallography Open Database"}, "notes_on_the_results": {"notes": ["Band gap (B3LYP): 3.42 eV, indirect, from X to Γ. The least direct gap is 3.56 eV, at Γ. r²SCAN+rVV10's own gap is 2.49 eV, and its least direct gap is 2.64 eV."]}, "run_times": {"this_calculation": ["B3LYP single point with band energies (3 atoms, 5×5×5 k-mesh, bands at 4 k-points): 10 s on 16 vCPUs (AMD EPYC)."]}}